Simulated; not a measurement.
{"formula": "ZnGa2Al", "space_group": "P4/mmm", "property": "electric field gradients and quadrupole couplings", "method": {"name": "r²SCAN", "program": "dft", "known_error": "In our tests on 74 crystals, 83 quadrupole couplings of various elements lay typically 10% from the measured ones, and within 25% four times in five, though small ones can be far off."}, "notes": ["The gradients are for atoms at rest. Vzz is the tensor's principal value of largest size. A coupling is the size of eQVzz/h, for the isotope's tabulated quadrupole moment Q (Stone, IAEA, INDC(NDS)-0833, 2021)."], "caution": "Some of these results are doubtful; see the notes after them.", "values": {"sites": {"Zn": {"Vzz_1e21_V_per_m2": -0.27, "asymmetry": 0.0, "isotope": "67Zn", "quadrupole_coupling_size_MHz": 0.809, "highest_NQR_line_MHz": 0.243}, "Ga": {"Vzz_1e21_V_per_m2": -1.53, "asymmetry": 0.0, "isotope": "69Ga", "quadrupole_coupling_size_MHz": 6.34, "highest_NQR_line_MHz": 3.17}, "Al": {"Vzz_1e21_V_per_m2": 0.44, "asymmetry": 0.0, "Vzz_axis": "along c", "isotope": "27Al", "quadrupole_coupling_size_MHz": 1.57, "highest_NQR_line_MHz": 0.47}}}, "structure": {"cell": {"a": 2.878, "c": 7.84}, "sites": [["Zn", "1a", 0, 0, 0], ["Ga", "2h", 0.5, 0.5, 0.2469], ["Al", "1b", 0, 0, 0.5]], "relaxed_in": "r²SCAN", "starting_structure": "a calculated one from the Alexandria database"}, "ground_state": {"method": "r²SCAN", "program": "dft", "energy_above_hull_meV_per_atom": 101, "magnetic_order": "none"}, "notes_on_the_results": {"notes": ["At Al, a coarser mesh of k-points changes the gradient by 6%.", "By Löwdin's projections, Al's p orbital along the axis of Vzz holds 0.59 electrons, and the two across it 0.63 each on average. These counts move charge from anions to cations, so they compare only between sites with like neighbours, and to about 0.03 electron. In our tests an imbalance of under 0.2 electron followed the gradient poorly.", "At Zn and Ga, a coarser mesh of k-points may change the gradient by up to a quarter, or by 0.04 × 10²¹ V/m² where it is small."]}, "run_times": {"this_property": ["r²SCAN single point with electric field gradients (4 atoms, 15,680 k-points): 13 s on 16 vCPUs (AMD EPYC).", "r²SCAN single point with electric field gradients (4 atoms, 6,174 k-points): 20 s on 4 vCPUs (AMD EPYC).", "r²SCAN single point (4 atoms, 3,072 k-points): 16 s on 4 vCPUs (AMD EPYC).", "Together these used 5.9 vCPU-minutes."]}}